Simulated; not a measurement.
{"formula": "Hf2NbC3", "space_group": "P-3m1", "property": "plasma frequency and Fermi velocity", "method": {"name": "r²SCAN", "program": "The DFT code and BoltzTraP2 26.3.1", "known_error": "In our tests on 28 metals, its plasma frequencies missed the measured ones by 13% in the median and were mostly too high, most of all in the magnets Fe and FeSn, at 1.7 and 2.6 times the measured."}, "notes": ["BoltzTraP2 interpolated the bands from 303 irreducible k-points. The sums over the Fermi surface are at 300 K, without spin–orbit coupling. The plasma frequency is Drude's, unscreened. All electrons are taken to have one mean free path λ, which isn't calculated. Correlations that make electrons heavier are left out."], "structure": {"cell": {"a": 3.24, "c": 7.945}, "sites": [["Hf", "2d", "1/3", "2/3", 0.3312], ["Nb", "1a", 0, 0, 0], ["C", "1b", 0, 0, 0.5], ["C", "2d", "1/3", "2/3", 0.8394]], "relaxed_in": "r²SCAN", "starting_structure": "a calculated one from the Open Quantum Materials Database"}, "values": {"plasma_frequency_eV": 4.75, "rms_fermi_velocity_1e5_m_per_s": 6.49, "resistivity_times_mean_free_path_1e-16_ohm_m2": 14.6, "lowest_plasma_frequency_eV": 4.61, "highest_plasma_frequency_eV": 4.82, "resistivity_times_mean_free_path_along_best_axis_1e-16_ohm_m2": 14.2, "resistivity_times_mean_free_path_along_worst_axis_1e-16_ohm_m2": 15.3}, "ground_state": {"method": "r²SCAN", "program": "dft", "energy_above_hull_meV_per_atom": 0, "magnetic_order": "none"}, "notes_on_the_results": {"notes": ["The plasma frequency is 4.82 eV in the ab plane and 4.61 along c, with a root mean square of 4.75.", "The resistivity times λ is 14.2 × 10⁻¹⁶ Ω m² in the ab plane and 15.3 along c, with a harmonic mean of 14.6."]}, "run_times": {"this_property": ["r²SCAN single point with band energies, 3 runs (6 atoms, 576 k-points): from 8 s (bands at 119 k-points) to 12 s (bands at 303 k-points) on 4 vCPUs (AMD EPYC), summing to 31 s.", "BoltzTraP2, band interpolation and Boltzmann transport, 2 runs (6 atoms, 6 bands): 7 s (303 irreducible k-points) and 8 s (119 irreducible k-points) on 4 vCPUs (Intel Xeon).", "Together these used 3.1 vCPU-minutes."]}}